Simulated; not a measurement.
{"formula": "Na2CdCoO4", "space_group": "I-4", "property": "altermagnetism and spin splitting", "method": {"name": "r²SCAN+U (U = 2.3 eV on Co)", "program": "dft", "known_error": "Its classing of a given order agreed with a second analysis for all 137 antiferromagnets in our tests, so it is as sure as the calculated order and structure."}, "notes": ["In the calculated order, spins are opposed in half of the Co–Co pairs at 5.17 Å and in all at 5.54 Å. The real crystal's pattern can be another.", "The remaining notes are on the crystal's structure and ground state.", "In our tests on oxides, the gap in r²SCAN with a U missed measured ones by 0.5 eV on average, and was about as often too wide as too narrow.", "r²SCAN+U can choose the wrong magnetic order, or give one to a crystal that really has none."], "values": {"is_altermagnet": false, "largest_spin_moment_within_a_sphere_μB": 2.18}, "structure": {"cell": {"a": 5.544, "c": 6.731}, "sites": [["Na", "2a", 0, 0, 0], ["Na", "2c", 0, 0.5, 0.25], ["Cd", "2b", 0, 0, 0.5], ["Co", "2d", 0, 0.5, 0.75], ["O", "8g", 0.2038, 0.2726, 0.6685]], "relaxed_in": "r²SCAN+U (U = 2.3 eV on Co)", "starting_structure": "a calculated one from the Alexandria database"}, "ground_state": {"method": "r²SCAN+U", "program": "dft", "energy_above_hull_meV_per_atom": 109, "magnetic_order": "antiferromagnetic"}, "notes_on_the_results": {"notes": ["It isn't an altermagnet, since a translation takes one spin's atoms to the other's, which makes the two spins' bands the same at every k-point. None of the orders that were searched is one."]}}